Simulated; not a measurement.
{"formula": "Sc6IrGe2", "space_group": "P-62m", "property": "Mössbauer parameters", "of": {"nucleus": "193Ir"}, "method": {"name": "r²SCAN", "program": "dft", "known_error": "These runs use the DFT code's usual PAW data, as the ground state did."}, "notes": ["The hyperfine field rests on the calculated magnetic order, leaves out its orbital and dipolar parts, which can be as large, and isn't given as a value. It has hardly been tested at this nucleus, and may be several times off.", "Spin–orbit coupling is left out, which can move the gradients at and beside Ir. In our tests it moved some heavy elements' by next to nothing, and Bi's in Bi₂Se₃ by over half.", "The gradients are those of the magnetic state, whose order, uneven filling of the orbitals or slight distortion can give a site a gradient or an asymmetry that the structure's symmetry forbids."], "caution": "The crystal's structure or ground state is in some doubt; see the notes after the results.", "values": {"sites": {"Ir": {"isomer_shift_mm_per_s": 2.59, "quadrupole_splitting_mm_per_s": 2.25, "Vzz_1e21_V_per_m2": 14.6, "asymmetry": 0, "Vzz_axis": "along c", "contact_hyperfine_field_T": null}}}, "structure": {"cell": {"a": 7.301, "c": 4.003}, "sites": [["Sc", "3f", 0.4052, 0, 0], ["Sc", "3g", 0.749, 0, 0.5], ["Ir", "1a", 0, 0, 0], ["Ge", "2d", "1/3", "2/3", 0.5]], "relaxed_in": "r²SCAN", "starting_structure": "a calculated one from the Open Quantum Materials Database"}, "ground_state": {"method": "r²SCAN", "program": "dft", "energy_above_hull_meV_per_atom": 53, "magnetic_order": "ferromagnetic"}, "notes_on_the_results": {"notes": ["The parameters are for atoms at rest. Velocities are for the γ ray of 73 keV. The splitting has the sign of eQVzz, for the ground level's tabulated quadrupole moment Q of +751 mb (Stone, IAEA, INDC(NDS)-0833, 2021).", "At Ir the calculation gives a contact hyperfine field of −0.4 T, counted as positive along the crystal's net spin moment.", "By Löwdin's projections in the DFT code, Ir's d orbitals hold 8.08 electrons, and dxy + dx²−y² − (dxz + dyz)/2 − dz² is −0.02, with z along the axis of Vzz. These counts move charge from anions to cations, so they compare only between sites with like neighbours, and to about 0.03 electron. A positive imbalance makes Vzz more positive, but uneven p orbitals, which aren't counted, often outweigh it.", "The isomer shift is against Ir metal, from the density at the nucleus by a straight line that is fitted to the measured shifts of 7 sites. So few sites make the known error itself unsure, and five of them are complex ions, which we calculated in salts of our own choice.", "The remaining notes are on the crystal's structure and ground state.", "DFT often gives a metal weak moments that the real one lacks, so this one's may not be real."]}, "run_times": {"this_property": ["r²SCAN single point with electric field gradients (9 atoms, 2,420 k-points, spin-polarised): 5.1 min on 4 vCPUs (Intel Xeon).", "r²SCAN single point with electric field gradients on a coarser k-mesh as a check (9 atoms, 1,296 k-points, spin-polarised): 2.4 min on 4 vCPUs (Intel Xeon).", "r²SCAN single point (9 atoms, 588 k-points, spin-polarised): 1.7 min on 4 vCPUs (AMD EPYC).", "Together these used 37 vCPU-minutes."]}}